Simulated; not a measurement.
{"fragment": "Al(acac)I2", "formula": "AlC5H7O2I2", "abbreviations": {"acac": "acetylacetonate, C5H7O2"}, "face": "IrAl(110)", "about": "Part of a network of reactions for the thermal atomic layer deposition of IrAl on itself. The slab was cut from the crystal at rev-vdW-DF2's lattice (a = 3.006 Å), and is 6.5 Å thick, with its lowest 50% of atoms held and Al and Ir outermost. In rev-vdW-DF2 it had the lowest surface energy, by only 1 to 3%, of 8 endings of 5 low-index faces that aren't polar, each in its smallest cell, at chemical potentials midway between those of the film's equilibria with its two neighbouring solids. In rev-vdW-DF2's tests of this slab with Cl, CO and an adatom, a finer k-mesh than the energies' moved an energy of adsorption by up to 0.04 eV (2.2%), a wider cell (where the site was the same) by 0.02 eV (1.0%), and more held layers by 0.08 eV (4.1%), where the percentages are of those energies' mean size.", "method": "Plane-wave PAW DFT. rev-vdW-DF2 made the structures and vibrations, from starts that learned potentials proposed, and r²SCAN+rVV10, optB88-vdW and RPBE are single points on those structures. optB88-vdW is close kin to rev-vdW-DF2, so their agreement shows little, and RPBE has no dispersion, so it binds large fragments too weakly. A star marks what is adsorbed. Each fragment is alone in its cell on a clean face, where a film that grows is crowded and rough. Energies are electronic, with no zero-point energy unless they say so. The slab is Al56Ir56, with its lowest 56 atoms held, in a cell of 1.79 nm² by 25 Å, with a dipole correction. Its k-mesh is 2×2 shifted for structures and 2×2 shifted for energies, which are extrapolated from a Gaussian smearing of 0.2 eV. Each energy had a search for lower electronic states. rev-vdW-DF2's also tested for a magnet, and the other methods have spin only where it found one. Free molecules and solids were relaxed in rev-vdW-DF2 too, in cells and meshes of their own, and each method has one cutoff for them and the slab. Atoms count as bonded within 1.22 times the sum of their covalent radii plus 0.1 Å, and hollows of different stacking aren't told apart. Wavenumbers are with the slab held still, so by the reduced mass the stretch of a bond to one of its atoms is too low, by up to about half where that atom is much the lighter.", "search": "The learned potential PET-MAD relaxed 112 starts, which were made by docking it at random sites. It then tried 96 changes to the lowest. Another learned potential relaxed 144 more starts. DFT relaxed 4 of the proposed structures. Its state came from none of those searches' starts, but from a second search or a saddle's descent.", "known_errors": ["Against 9 binding energies of H, O and small molecules on Ru, Rh and Ir, derived from measurements, the mean absolute error was 0.33 eV (29% of the mean size) in rev-vdW-DF2, 0.49 (43%) in r²SCAN+rVV10, 0.33 (29%) in optB88-vdW and 0.29 (25%) in RPBE. In rev-vdW-DF2, all of them were too strong. RPBE's error is mostly that of NH₃ and two alkanes, which it binds too weakly or not at all. In rev-vdW-DF2, 7 differences between them of over 0.2 eV (0.61 on average) were 25% off, and 100% had the right sign. So rev-vdW-DF2 missed our pass mark (0.2 eV and 25%, with differences under 50% off and 85% right in sign). Trends between faces are barely tested. No measured case had a halogen, a precursor or a large ligand, or was on Mo or a compound.", "In all 26 whole reactions that were checked against tabulated enthalpies (of metal halides, carbonyls and RuO₄), all four methods put the way from the gaseous precursor to the film too far uphill, by a mean 1.6 to 1.9 eV a molecule (47% to 57% of the mean size). Their spread doesn't show this error, and how it's shared among the steps is unknown.", "A random 75 early fragments were searched again, about three times as hard and from another seed. In rev-vdW-DF2 that found a state over 0.1 eV lower (3% of a mean formation energy) in 6 of them, by at most 0.8 eV. The larger ones among them had had about 50 to 65 starts on PET-MAD, where later ones have 112."], "first_starts_that_became_something_else_on_PET-MAD": {"Al(acac)I* + I*": 73, "Al(acac)* + 2 I*": 5, "Al(CH3C(O)CC(CH3)O)I2* + H*": 3}, "adsorption_energy_eV": {"reaction": "Al(acac)I2(g) → Al(acac)I2*", "rev-vdW-DF2": -2.47, "r²SCAN+rVV10": -2.87, "optB88-vdW": -2.31, "RPBE": -0.01, "range": "2.86 eV, 149% of their mean size (0.56 eV without RPBE)", "signs": "too near zero to tell"}, "formation_energy_eV": {"reaction": "Al(solid) + 5 CH4(g) + 2 H2O(g) + 2 HI(g) → Al(acac)I2* + 9.5 H2(g)", "rev-vdW-DF2": -1.06, "r²SCAN+rVV10": -1.0, "optB88-vdW": -1.3, "RPBE": 2.51, "range": "3.81 eV, 260% of their mean size (0.30 eV without RPBE)", "signs": "differ, but only by RPBE's"}, "desorption": {"about": "Whole, by detailed balance with an ideal gas, assuming that every collision sticks with no barrier, on 15 sites a nm². It may react sooner. The adsorbate's atoms vibrate harmonically on a rigid slab, with imaginary modes and those under 50 cm⁻¹ raised to that, which understates the entropy of what is loosely bound.", "°C": [200, 300, 400], "rev-vdW-DF2_zero_point_change_on_adsorbing_eV": -0.02, "free_energy_of_adsorption_at_10_Pa_eV": {"rev-vdW-DF2": [-0.84, -0.5, -0.16], "r²SCAN+rVV10": [-1.25, -0.9, -0.57], "optB88-vdW": [-0.69, -0.34, -0.01]}, "log10_rate_constant_per_s": {"rev-vdW-DF2": [-5.3, -0.8, 2.3], "r²SCAN+rVV10": [-9.6, -4.4, -0.7], "optB88-vdW": [-3.7, 0.5, 3.5], "range": [5.9, 4.9, 4.2]}, "unbound_at_this_structure_or_too_weakly_bound_for_a_rate_in": ["RPBE"]}, "in_rev-vdW-DF2": {"bonded": "Al to 1 Al and 1 Ir; C to 1 Ir (×3); O to 2 Al and 1 Ir; O to 1 Al; I to 1 Ir", "bonds_to_the_slab_Å": {"Al1–Ir(s)": [2.41], "Al1–Al(s)": [2.85], "C6–Ir(s)": [2.14], "O7–Al(s)": [1.98, 2.28], "O7–Ir(s)": [2.22], "C8–Ir(s)": [2.2], "C10–Ir(s)": [2.29], "O15–Al(s)": [2.01], "I16–Ir(s)": [2.77]}, "own_bonds_Å": {"C2–C6": 1.5, "C6–O7": 1.4, "C6–C8": 1.5, "C8–C10": 1.43, "C10–C11": 1.51, "Al1–O15": 1.87, "C10–O15": 1.41, "Al1–I16": 2.77, "Al1–I17": 2.52}, "bader_charge_e": -0.74, "bader_charges_e": {"Al1": 2.1, "C2": 0.03, "C6": 0.39, "O7": -1.24, "C8": -0.11, "C10": 0.39, "C11": 0.03, "O15": -1.41, "I16": -0.41, "I17": -0.72}, "work_function_eV": {"clean": 5.18, "with_it": 4.88}, "d_band_centre_of_the_bonded_atoms_when_clean_eV": -1.7, "largest_move_of_a_slab_atom_Å": 0.18, "wavenumbers_cm-1": "24 30 42 66 97 106 125 149 156 186 216 228 234 247 265 283 314 329 365 399 443 458 514 529 578 589 783 839 889 924 990 1008 1019 1113 1135 1187 1230 1349 1362 1393 1413 1416 1430 1434 2917 2925 2980 2991 3000 3030 3039", "poses_and_their_eV_above_it_on_the_structures_mesh": [["Al to 1 Al and 1 Ir; C to 1 Ir (×3); O to 2 Al and 1 Ir; O to 1 Al; I to 1 Ir", 0.0], ["Al to 1 Al; C to 1 Ir (×3); O to 1 Al (×2); I to 1 Ir", 0.33]], "structure_Å": "Al1 0.00 0.00 2.13; C2 0.11 4.66 2.99; H3 0.92 5.37 2.76; H4 0.55 3.68 3.22; H5 -0.44 5.01 3.88; C6 -0.83 4.55 1.83; O7 -1.22 5.78 1.26; C8 -2.04 3.68 1.93; H9 -2.87 4.14 2.50; C10 -1.92 2.26 2.03; C11 -2.88 1.50 2.91; H12 -3.88 1.93 2.85; H13 -2.95 0.43 2.65; H14 -2.51 1.55 3.96; O15 -0.60 1.77 2.02; I16 2.52 1.05 2.61; I17 -0.55 -1.27 4.25; Al(s) -0.11 1.97 0.08; Ir(s) -0.16 -0.62 -0.19; Ir(s) -0.12 4.51 -0.19; Al(s) -0.13 7.32 -0.02; Al(s) -2.70 5.61 -0.04; Ir(s) -2.58 2.92 -0.06; Ir(s) 2.35 1.17 -0.16"}, "doubts": ["Some of these results are doubtful; see the notes after them."], "notes_on_the_results": {"doubts": ["In DFT 2 of its 4 starts didn't stay whole, and the lowest of those became Al(acac)I* + I*, so this minimum may be a high and short-lived one, whose energy is no guide to how strongly the face binds it."]}, "run_times": ["a search for a fragment's poses with the learned potential PET-MAD (129 atoms): 954 s on 16 vCPUs (AMD EPYC).", "relaxations with a learned potential, and not DFT (129 atoms): 55 s on one shared H100.", "rev-vdW-DF2 relaxation of a slab, 5 runs (112 to 129 atoms): 81 to 586 s each on 16 vCPUs (AMD EPYC, Intel Xeon).", "rev-vdW-DF2 single point on a slab, with a search for lower electronic states, 3 runs (112 to 129 atoms): 57 to 543 s each on 16 vCPUs (AMD EPYC).", "r²SCAN+rVV10 single point on a slab, with a search for lower electronic states, 2 runs (112 to 129 atoms): 216 to 245 s each on 16 vCPUs (AMD EPYC).", "optB88-vdW single point on a slab, with a search for lower electronic states, 2 runs (112 to 129 atoms): 52 to 75 s each on 16 vCPUs (AMD EPYC).", "RPBE single point on a slab, with a search for lower electronic states, 2 runs (112 to 129 atoms): 38 to 50 s each on 16 vCPUs (AMD EPYC).", "rev-vdW-DF2 force constants of an adsorbate by finite differences in the DFT code, 3 runs (129 atoms): 755 to 3,880 s each on 16 vCPUs (AMD EPYC, Intel Xeon)."]}